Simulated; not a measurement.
{"formula": "CsEuBi", "space_group": "P4/nmm", "property": "refractive index and optical absorption", "method": {"name": "r²SCAN+rVV10 by independent particles, moved to HSE06's gap, without excitons, local fields, phonons or spin–orbit coupling", "program": "dft", "known_error": "In our test on PbTe, whose gap spin–orbit coupling nearly closes, this method falsely made it a solar cell of 28% efficiency."}, "notes": ["Spin–orbit coupling, which is left out, may change the gap and this spectrum.", "The onsets share the error of HSE06's gap. In our tests on three rock-salt chalcogenides of divalent europium, HSE06's gap was 1 to 1.5 eV narrower than the measured one, and we have no test on its other compounds.", "The remaining notes are on the crystal's structure and ground state.", "r²SCAN can make the volume of a compound of divalent Eu 5% too small.", "r²SCAN puts europium's filled 4f states too high, so the real gap may be much wider than r²SCAN's.", "The ground state's two gaps alone don't show whether spin–orbit coupling has inverted the bands.", "With spin–orbit coupling a gap in r²SCAN+rVV10 is usually too narrow, unless the bands are inverted, so it needn't be nearer the real one than the gap without.", "r²SCAN+rVV10 can choose the wrong magnetic order, or give one to a crystal that really has none."], "caution": "Some of these results are doubtful; see the notes after them.", "structure": {"origin_choice": 2, "cell": {"a": 5.618, "c": 8.958}, "sites": [["Cs", "2c", 0.25, 0.25, 0.3667], ["Eu", "2a", 0.75, 0.25, 0], ["Bi", "2c", 0.25, 0.25, 0.8015]], "relaxed_in": "r²SCAN+rVV10", "starting_structure": "a calculated one from the Alexandria database"}, "values": {"refractive_index_at_long_wavelengths": 2.56, "electronic_permittivity": 6.56, "refractive_index_at_589_nm": 2.62, "refractive_index_at_589_nm_by_polarisation": {"across c": 2.6, "along c": 2.67}, "birefringence_at_long_wavelengths": 0.089, "birefringence_at_589_nm": 0.069, "abbe_number": null, "onset_of_direct_absorption_at_1_per_μm_eV": 1.5, "onset_above_band_gap_eV": 0.16, "onset_of_direct_absorption_at_10_per_μm_eV": 1.67, "direct_absorption_at_589_nm_per_μm": 5.5, "efficiency_of_an_ideal_solar_cell_0.5_μm_thick_by_direct_absorption_percent": 28.0}, "ground_state": {"method": "r²SCAN+rVV10", "program": "dft", "energy_above_hull_meV_per_atom": 0, "magnetic_order": "ferromagnetic", "kind_of_order_is_decided_in_this_method": false}, "notes_on_the_results": {"notes": ["Spin–orbit coupling takes much of r²SCAN+rVV10's gap, so this spectrum, which lacks it, may be far from the real one.", "Every transition is moved up by 1.00 eV, which makes the least direct gap 1.45 eV, as in HSE06. The band gap in HSE06 is 1.34 eV, and without phonons nothing is absorbed between the two.", "The transition across r²SCAN+rVV10's least direct gap, at Γ, is weak: its Kane energy 2|p|²/m is 0.03 eV, as a mean over polarisations (0.04 across c and 0.00 along c). That is summed over the 7 transitions within about 0.03 eV of the lowest. The first transition at that point whose mean Kane energy is 1 eV or more lies 1.40 eV higher.", "The polarisations' onsets lie close together: their spread, from where one reaches 1 per μm to where all do, is 0.03 eV.", "Up to 8 eV, the mean ε₂, smoothed by 0.1 eV, has peaks of 3.2 at 1.7 eV, 1.9 at 2.4 eV and 11 at 4.7 eV.", "Light of 589 nm lies above the direct gap, so the index there is the real part of a complex one, which we haven't tested and which can change fast with the wavelength. The mean index rises by 0.0940 from 656 to 486 nm, for an Abbe number of 17.3, which doesn't count, since the crystal absorbs at or near those wavelengths.", "Sunlight (AM1.5G) offers 35.0 mA/cm² above the band gap of 1.34 eV, of which a film 500 nm thick on a mirror, with no reflection at its front, absorbs 29.2 by direct transitions. With only the radiative loss of a perfect absorber with that gap, a film's efficiency would be 28.0%. That is as uncertain as the absorption near the edge.", "The shift exceeds the gap that it corrects, so the strength of the absorption near the edge is uncertain. Where that absorption is strong, the index is uncertain too, even at long wavelengths. In a magnet one shift for all transitions is crude, and those within an ion's own shell, which colour many such crystals, are missing. With Bi, spin–orbit coupling could lower the edge by anything from almost nothing to about 1.2 eV, and no value from this spectrum is corrected for that. If p, d or f levels of Bi form a band edge, spin–orbit coupling mixes them, which can brighten a weak or forbidden transition, though not one that parity forbids. r²SCAN+rVV10 misplaces the f levels of Eu, so the transitions from or to them are unreliable.", "The remaining notes are on the crystal's structure and ground state.", "The magnetic order is undecided, since the lowest states are too close to rank with confidence."]}, "run_times": {"this_property": ["HSE06 single point with band energies (6 atoms, 32 k-points, bands at 3 k-points, spin-polarised): 20 s on 16 vCPUs (AMD EPYC).", "r²SCAN+rVV10 single point with independent-particle optics (6 atoms, 256 k-points, 119 bands, k·p interpolation between the k-points, spin-polarised): 3.5 min on 4 vCPUs (Intel Xeon).", "r²SCAN+rVV10 single point with independent-particle optics (6 atoms, 256 k-points, 1 k-point for the optics, 34 empty bands, spin-polarised): 3.0 min on 4 vCPUs (Intel Xeon).", "Together these used 31 vCPU-minutes."]}}